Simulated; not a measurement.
{"series": "Permittivity and gap: rock-salt MgO with 2 Be for Mg in 16 formula units, with its cations in a quasi-random order, as a (111) film clamped to the lattice of an electrode", "what_changes": "the electrode", "about": "These values are gathered from the members' own records, and the series may have further members that aren't given here. A pair of members is compared in the methods that have both. The methods disagree on it if two put it in opposite orders, each by more than any stated margin, and it's otherwise too close to tell if one is within that margin. Signs are counted likewise. A percentage is null where the mean size is within the margin. Agreement between methods doesn't show that they're right.", "quantities": [{"quantity": "1000 over the static permittivity normal to the film", "methods_and_checks": ["DFT in VASP at 0 K, in small ordered cells, from structures that the learned potential PET-MAD proposed. Each functional has its own relaxations. Of the checks against measurements that bear on such cells, r²SCAN+rVV10 passed 2 and missed 2, as the members' records say. It missed the check of changes with doping and alloying. A doped cell is one arrangement in one shape of cell, either of which can decide the sign of a change. Measured films of about Mg₁₃Be₃O₁₆ have a permittivity of 18 (Lee and others), nearly twice MgO's, which this method misses: r²SCAN+rVV10 gives about 9.6, against MgO's 9.5."], "members": [{"member": "NbN", "note": "By formal charges, its ions' shifts give a polarisation in µC/cm² of 22.6 in r²SCAN+rVV10, 22 in PBEsol and 22.2 in the LDA.", "r²SCAN+rVV10": 82.3, "PBEsol": 81.5, "LDA": 84.8}, {"member": "TiN", "note": "By formal charges, its ions' shifts give a polarisation in µC/cm² of 20.6 in r²SCAN+rVV10, 19.5 in PBEsol and 19.5 in the LDA.", "r²SCAN+rVV10": 101.1, "PBEsol": 98.1, "LDA": 102.4}, {"member": "VN", "note": "By formal charges, its ions' shifts give a polarisation in µC/cm² of 18.1 in r²SCAN+rVV10, 16.1 in PBEsol and 16.1 in the LDA.", "r²SCAN+rVV10": 108.3, "PBEsol": 100.4, "LDA": 104.2}], "agreement": {"margin": 0.8, "all methods": {"on_each_member's_sign": {"agree": 3, "disagree": 0}, "on_each_pair's_order": {"agree": 3, "disagree": 0}}, "PBEsol against r²SCAN+rVV10": {"on_each_member's_sign": {"agree": 3, "disagree": 0}, "on_each_pair's_order": {"agree": 3, "disagree": 0}, "mean_difference": -3.9, "mean_absolute_difference_as_percent_of_the_mean_size": 4.0, "mean_absolute_difference_in_changes_between_members_as_percent_of_their_mean_size": 27.3}, "LDA against r²SCAN+rVV10": {"on_each_member's_sign": {"agree": 3, "disagree": 0}, "on_each_pair's_order": {"agree": 3, "disagree": 0}, "mean_difference": -0.1, "mean_absolute_difference_as_percent_of_the_mean_size": 2.7, "mean_absolute_difference_in_changes_between_members_as_percent_of_their_mean_size": 25.4}}}, {"quantity": "1000 over the mean static permittivity", "methods_and_checks": ["DFT in VASP at 0 K, in small ordered cells, from structures that the learned potential PET-MAD proposed. Each functional has its own relaxations. Of the checks against measurements that bear on such cells, r²SCAN+rVV10 passed 2 and missed 2, as the members' records say. It missed the check of changes with doping and alloying. A doped cell is one arrangement in one shape of cell, either of which can decide the sign of a change. Measured films of about Mg₁₃Be₃O₁₆ have a permittivity of 18 (Lee and others), nearly twice MgO's, which this method misses: r²SCAN+rVV10 gives about 9.6, against MgO's 9.5."], "members": [{"member": "NbN", "note": "By formal charges, its ions' shifts give a polarisation in µC/cm² of 22.6 in r²SCAN+rVV10, 22 in PBEsol and 22.2 in the LDA.", "r²SCAN+rVV10": 78.9, "PBEsol": 79.0, "LDA": 82.2}, {"member": "TiN", "note": "By formal charges, its ions' shifts give a polarisation in µC/cm² of 20.6 in r²SCAN+rVV10, 19.5 in PBEsol and 19.5 in the LDA.", "r²SCAN+rVV10": 99.1, "PBEsol": 95.9, "LDA": 100.0}, {"member": "VN", "note": "By formal charges, its ions' shifts give a polarisation in µC/cm² of 18.1 in r²SCAN+rVV10, 16.1 in PBEsol and 16.1 in the LDA.", "r²SCAN+rVV10": 105.3, "PBEsol": 96.4, "LDA": 100.1}], "agreement": {"margin": 0.8, "all methods": {"on_each_member's_sign": {"agree": 3, "disagree": 0}, "on_each_pair's_order": {"agree": 2, "disagree": 0, "too_close_to_tell": 1}}, "PBEsol against r²SCAN+rVV10": {"on_each_member's_sign": {"agree": 3, "disagree": 0}, "on_each_pair's_order": {"agree": 2, "disagree": 0, "too_close_to_tell": 1}, "mean_difference": -4.0, "mean_absolute_difference_as_percent_of_the_mean_size": 4.3, "mean_absolute_difference_in_changes_between_members_as_percent_of_their_mean_size": 34.1}, "LDA against r²SCAN+rVV10": {"on_each_member's_sign": {"agree": 3, "disagree": 0}, "on_each_pair's_order": {"agree": 2, "disagree": 0, "too_close_to_tell": 1}, "mean_difference": -0.333, "mean_absolute_difference_as_percent_of_the_mean_size": 3.3, "mean_absolute_difference_in_changes_between_members_as_percent_of_their_mean_size": 32.2}}}, {"quantity": "the permittivity between fields of ±1 MV/cm normal to the film", "methods_and_checks": ["DFT in VASP at 0 K, in small ordered cells, from structures that the learned potential PET-MAD proposed. Each functional has its own relaxations. For such cells it has no check against measurements. A doped cell is one arrangement in one shape of cell, either of which can decide the sign of a change."], "members": [{"member": "NbN", "r²SCAN+rVV10": 12.2, "PBEsol": 12.3, "LDA": 11.8}, {"member": "TiN", "r²SCAN+rVV10": 9.89, "PBEsol": 10.2, "LDA": 9.77}, {"member": "VN", "r²SCAN+rVV10": 9.22, "PBEsol": 9.97, "LDA": 9.61}], "agreement": {"margin": 0.4, "all methods": {"on_each_member's_sign": {"agree": 3, "disagree": 0}, "on_each_pair's_order": {"agree": 2, "disagree": 0, "too_close_to_tell": 1}}, "PBEsol against r²SCAN+rVV10": {"on_each_member's_sign": {"agree": 3, "disagree": 0}, "on_each_pair's_order": {"agree": 2, "disagree": 0, "too_close_to_tell": 1}, "mean_difference": 0.387, "mean_absolute_difference_as_percent_of_the_mean_size": 3.7, "mean_absolute_difference_in_changes_between_members_as_percent_of_their_mean_size": 21.8}, "LDA against r²SCAN+rVV10": {"on_each_member's_sign": {"agree": 3, "disagree": 0}, "on_each_pair's_order": {"agree": 2, "disagree": 0, "too_close_to_tell": 1}, "mean_difference": -0.0433, "mean_absolute_difference_as_percent_of_the_mean_size": 2.9, "mean_absolute_difference_in_changes_between_members_as_percent_of_their_mean_size": 26.5}}}, {"quantity": "the gap, in eV", "methods_and_checks": ["DFT in VASP at 0 K, in small ordered cells, from structures that the learned potential PET-MAD proposed. Each functional has its own relaxations, but for the hybrids and any G₀W₀, which are on the r²SCAN+rVV10 structures. Of the checks against measurements that bear on such cells, HSE06 passed 1 and missed none, as the members' records say. A doped cell is one arrangement in one shape of cell, either of which can decide the sign of a change."], "members": [{"member": "NbN", "r²SCAN+rVV10": 4.46, "PBEsol": 3.68, "LDA": 3.88, "HSE06": 5.38, "dielectric-dependent hybrid": 6.68}, {"member": "TiN", "r²SCAN+rVV10": 5.26, "PBEsol": 4.41, "LDA": 4.7, "HSE06": 6.2, "dielectric-dependent hybrid": 7.58}, {"member": "VN", "r²SCAN+rVV10": 5.76, "PBEsol": 4.83, "LDA": 5.18, "HSE06": 6.7, "dielectric-dependent hybrid": 8.13}], "agreement": {"margin": 0.02, "all methods": {"on_each_member's_sign": {"agree": 3, "disagree": 0}, "on_each_pair's_order": {"agree": 3, "disagree": 0}}, "PBEsol against r²SCAN+rVV10": {"on_each_member's_sign": {"agree": 3, "disagree": 0}, "on_each_pair's_order": {"agree": 3, "disagree": 0}, "mean_difference": -0.853, "mean_absolute_difference_as_percent_of_the_mean_size": 16.5, "mean_absolute_difference_in_changes_between_members_as_percent_of_their_mean_size": 11.5}, "LDA against r²SCAN+rVV10": {"on_each_member's_sign": {"agree": 3, "disagree": 0}, "on_each_pair's_order": {"agree": 3, "disagree": 0}, "mean_difference": -0.573, "mean_absolute_difference_as_percent_of_the_mean_size": 11.1, "mean_absolute_difference_in_changes_between_members_as_percent_of_their_mean_size": 1.5}, "HSE06 against r²SCAN+rVV10": {"on_each_member's_sign": {"agree": 3, "disagree": 0}, "on_each_pair's_order": {"agree": 3, "disagree": 0}, "mean_difference": 0.933, "mean_absolute_difference_as_percent_of_the_mean_size": 18.1, "mean_absolute_difference_in_changes_between_members_as_percent_of_their_mean_size": 1.5}, "dielectric-dependent hybrid against r²SCAN+rVV10": {"on_each_member's_sign": {"agree": 3, "disagree": 0}, "on_each_pair's_order": {"agree": 3, "disagree": 0}, "mean_difference": 2.3, "mean_absolute_difference_as_percent_of_the_mean_size": 44.6, "mean_absolute_difference_in_changes_between_members_as_percent_of_their_mean_size": 11.5}}}]}